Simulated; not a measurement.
{"series": "H beside an impurity on one O site of amorphous In₂O₃ (at O130) in a stack of amorphous HfO₂ on amorphous In₂O₃, by the impurity", "what_changes": "the impurity", "about": "These values are gathered from the members' own records, and the series may have further members that aren't given here. A pair of members is compared in the methods that have both. The methods disagree on it if two put it in opposite orders, each by more than any stated margin, and it's otherwise too close to tell if one is within that margin. Signs are counted likewise. A percentage is null where the mean size is within the margin. Agreement between methods doesn't show that they're right.", "quantities": [{"quantity": "the binding energy against the free atoms or radicals, in eV, with the Fermi level at mid-gap in amorphous In₂O₃"}, {"quantity": "the energy that passivation takes up, in eV, with atoms exchanged with their elements and the Fermi level at mid-gap in amorphous In₂O₃"}, {"quantity": "the level +5/+4 with the passivant, in eV over the valence edge of amorphous In₂O₃", "methods_and_checks": ["Plane-wave PAW DFT, with waves that fade out about a cutoff of 510 eV and end at 561, the one k-point (¼, ¼, ¼) and 0.01 eV of Gaussian smearing. The meta-GGA r²SCAN and the screened hybrid HSE06 each relaxed all the atoms, at a fixed lattice. The learned potential PET-MAD proposed the forms. Each defect is in its lowest held charge, and a group such as OH is whole unless a note says otherwise. A layer's band edges are calculated apart, in the same functional on a k-mesh, and lined up by the potential at its inner atoms. They are the bulk material's, and lack a thin layer's confinement, though a monolayer's are those of the lone sheet. A crystal's have r²SCAN's shift from spin–orbit coupling, which nothing else has, and a glass's lie in the tails of its bands. Against 10 measured activation energies of H₂'s reaction with dangling bonds and of the H's loss, with zero-point terms, HSE06 was 0.35 eV off on average (16% of their size). That missed our marks, but beat predicting no change between like cases. The others' mean misses were: HISS 0.36 eV (17%), r²SCAN 0.39 eV (18%). At the Si and Ge of a channel, its barriers counted from H₂ in the gas were on average 0.33 eV too low (21%), and its energies to free an H atom 0.48 eV too high (18%). Some of the measured barriers count from H₂ dissolved in the oxide, which could move that first error by 0.1 eV (6%) either way. Those are all in Si, SiGe, SiC or SiO₂, and no other material's, passivant's or step's energy was checked. r²SCAN's anharmonic X–H stretches were on average 2.6% from 12 measured ones, some of them on free surfaces. That failed our check, as it did no better between like cases than predicting no change. Against 10 measured levels of dangling bonds at Si and SiC under SiO₂, HSE06 was 0.58 eV off on average (28% of the gap). That failed our check, as it did no better between like cases than predicting no change. On Si its +1/0 levels were on average 0.31 eV too low (28%), and its 0/−1 levels 0.13 eV too high (12%). On SiC those of a C adatom over a second-layer C, which may not be the measured centre, were 2.01 eV too high (62%). Against 46 measured levels of main-group defects in bulk crystals, placed in the middle of such stacks' channels, HSE06 gave a value for 43, and was 0.13 eV off on average (7% of the gap). That missed our marks, but beat predicting no change between like cases. Against 24 measured levels of transition metals placed likewise, HSE06 was 0.18 eV off on average (13% of the gap). That passed our check. Against 9 measured levels in insulators, which are less surely assigned, HSE06 gave a value for 7, and was 0.54 eV off on average (8% of the insulator's calculated gap), mostly too low. That missed our marks, but beat predicting no change between like cases. Against 36 measured valence offsets at insulators, HSE06 was 0.73 eV off on average (36% of their size), mostly too low. That missed our marks, but beat predicting no change between like cases. HSE06's isotropic hyperfine couplings were a median of 22% from 9 measured ones. That missed our marks, but beat predicting no change between like cases."], "members": [{"member": "C", "note": "In HSE06's charge +7 the passivant isn't bonded to C251, as it is in the rest. A level between the two sorts moves the passivant, which may have a barrier. This site's other passivants may count from the higher form, so their energies needn't compare with these. Bare: In HSE06 these atoms have left their sites in the clean stack, by up to 2.2 Å: in charge +6, C251, In5, In29, In44, O128 and O250; in charge +4, C251, In29, In44 and O250. The energies and levels of such a charge include that rearrangement. Bare: In HSE06's charge +6 and +4 the stack has rebonded well beyond the defect, and an atom over 5 Å away has moved by over 1 Å. Its energy and levels include that rearrangement. Bare: In HSE06 the far atoms' potential fits the model of charge +6 poorly, so its correction is less sure. With the passivant: In r²SCAN charge +5 lies 2.08 eV lower, by its relaxation alone, once the defect has moved to a site nearby, which isn't counted here. With the passivant: In HSE06 these atoms have left their sites in the clean stack, by up to 2.2 Å: in charge +7, C251, In29, In44, O128 and O250; in charge +5 and +4, C251, In29 and In44. The energies and levels of such a charge include that rearrangement. With the passivant: In HSE06's charge +7, +5 and +4 the stack has rebonded well beyond the defect, and an atom over 5 Å away has moved by over 1 Å. Its energy and levels include that rearrangement. With the passivant: In HSE06 the far atoms' potential fits the model of charge +7 and +5 poorly, so its correction is less sure.", "HSE06": 3.7, "HISS": 4.2, "TASK": 3.11}, {"member": "N", "note": "In HSE06 these two charges are never the lowest together. In HSE06's charge +6, +5, +4, +3, +1 and 0 the passivant isn't bonded to N251, as it is in the rest. A level between the two sorts moves the passivant, which may have a barrier. Bare: In HSE06 these atoms have left their sites in the clean stack, by up to 2.1 Å: in charge +5 and +4, N251 and In29; in charge +3, +2 and +1, N251; in charge −1, O220. The energies and levels of such a charge include that rearrangement. Bare: In charge +4 the atoms ended in different forms in HSE06 and r²SCAN, so part of their difference is one of structure. With the passivant: In HSE06 these atoms have left their sites in the clean stack, by up to 2.5 Å: in charge +6 and +5, N251 and In29; in charge +4, +3 and +2, N251. The energies and levels of such a charge include that rearrangement. With the passivant: In charge +5, +3 and +2 the atoms ended in different forms in HSE06 and r²SCAN, so part of their difference is one of structure. With the passivant: In HSE06's charge +6 the stack has rebonded well beyond the defect, and an atom over 5 Å away has moved by over 1 Å. Its energy and levels include that rearrangement. "}]}]}